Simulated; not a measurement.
{"material": "P2₁/m ZrTe₃(001) on Fm-3m Cu(100)", "family": "joints between two conductors", "design": {"substrate": "Cu", "film": "ZrTe3", "fit": 1}, "method": "One abrupt interface between two stoichiometric slabs in vacuum, at 0 K, with the film strained to the substrate. Indices are on the axes of each space group's standard setting. Each crystal was relaxed beforehand in r²SCAN+rVV10 in VASP. The learned potential PET-MAD ranked its faces and endings, and with D3 chose the arrangement, and but for magnetic metals and some other magnets set the film's thinning and inner displacements and each slab's far face, which DFT holds as they are. r²SCAN+rVV10 in our DFT code (PAW, 480 eV, dipole correction) relaxed up to 6 Å on each side of the interface, and the same atoms of each slab alone, for up to three pairs of endings. The values are those of the pair with the highest work of separation less the cost of its two cuts, which is the potential's less what the bare slabs gain in DFT.", "check_against_measurements": {"summary": "The works were compared with published values for 30 pairs. The 6 pairs of solid elements, whose values rest on estimated surface energies, were 0.27 J/m² off (root mean square), but the 24 of a metal on a carbide, nitride or boride, mostly measured as liquid drops and then raised by 28% (the median by which the solid metals' calculated surface energies exceed their liquids' measured surface tensions), were 1.3 J/m² too high on average, and their differences hardly beat predicting none (1.15 against 1.26 J/m²). The work functions of 41 faces, nearly all of elements, were 0.31 eV off, and 0.11 eV too low on average. Works between other compounds, and the distance, are unchecked. About a fifth of the library was added after this comparison: most of its magnets, ordered alloys and semimetals, every crystal of over 24 atoms, and those with Pr, Nd or a noble gas.", "properties": {"work of separation": {"bar": "missed, with an error in a change of 1.18 J/m², against a bar of 0.45 and 1.44 for predicting no change", "least_change_taken_as_resolved": "1.45 J/m²"}, "contact potential": {"bar": "missed, with an error in a change of 0.41 eV, against a bar of 0.30 and 0.82 for predicting no change", "least_change_taken_as_resolved": "0.45 eV"}}}, "warnings": ["Nothing tests how far the two crystals would react in time, or whether this interface could be grown. Other faces, endings or oxygen contents can give very different values."], "substrate": {"formula": "Cu", "space_group": "Fm-3m", "lattice_lengths_A": [3.569, 3.569, 3.569], "face": "(100)", "cells_in_the_ending": 1, "outer_planes_before_relaxing": "Cu, Cu at 1.8 Å", "bare_work_function_eV": 4.62}, "film": {"formula": "ZrTe3", "space_group": "P2_1/m", "lattice_lengths_A": [5.916, 3.972, 10.22], "face": "(001)", "cells_in_the_ending": 1, "outer_planes_before_relaxing": "Te₂, Zr at 1.7 Å, Te at 2.9 Å", "on_the_relaxed_bare_face": "each element's outermost atom lies at a depth of 0.0 Å for Te and 1.7 Å for Zr", "note": "The lattice lengths are the unstrained crystal's, and the bare levels the strained film's.", "bare_work_function_eV": 4.93}, "fit": "4 cells of ZrTe₃(001) on 15 of Cu(100), with [010] along [01-2], in 95.6 Å² and 169 atoms; the film is strained by +1.2% and +0.5% in the plane and +0.0% along its normal", "values": {"work_of_separation_J_per_m2": 1.29, "shortest_distance_across_A": 2.56, "contact_potential_eV": 0.31}, "standard_errors": {}, "definitions": {"work_of_separation_J_per_m2": "The energy to part the interface into two relaxed slabs, with the film still strained.", "shortest_distance_across_A": "The shortest distance between an atom of the substrate and one of the film.", "contact_potential_eV": "The film's work function less the substrate's, on the bare faces that join."}, "search": ["the learned potential PET-MAD, with D3's dispersion, relaxed 32 placings, and has a work of separation of 1.56 J/m² for this one", "ZrTe₃ ends, before relaxing and in one cell of its face, in Te₂, Zr at 1.7 Å, Te at 2.9 Å"], "other_endings": [], "bonding": "shortest distance across 2.56 Å (Te–Cu, the film's atom first); contacts within 1.17 times their covalent radii and 0.7 Å of both atoms' shortest: Te–Cu 16.7 per nm² at 2.56–3.05 Å", "structure": {"cell_A": [[2.524, 7.572, 0.0], [-12.62, 0.0, 0.0], [0.0, 0.0, 43.2]], "symbols": "Cu Cu Cu Cu Cu Cu Cu Cu Cu Cu Cu Cu Cu Cu Cu Cu Cu Cu Cu Cu Cu Cu Cu Cu Cu Cu Cu Cu Cu Cu Cu Cu Cu Cu Cu Cu Cu Cu Cu Cu Cu Cu Cu Cu Cu Cu Cu Cu Cu Cu Cu Cu Cu Cu Cu Cu Cu Cu Cu Cu Cu Cu Cu Cu Cu Cu Cu Cu Cu Cu Cu Cu Cu Cu Cu Cu Cu Cu Cu Cu Cu Cu Cu Cu Cu Cu Cu Cu Cu Cu Cu Cu Cu Cu Cu Cu Cu Cu Cu Cu Cu Cu Cu Cu Cu Te Te Zr Te Te Zr Te Te Te Te Zr Te Te Zr Te Te Te Te Zr Te Te Zr Te Te Te Te Zr Te Te Zr Te Te Te Te Zr Te Te Zr Te Te Te Te Zr Te Te Zr Te Te Te Te Zr Te Te Zr Te Te Te Te Zr Te Te Zr Te Te", "substrate_atoms": 105, "positions_from_the_learned_potential_A": [[-7.57, 7.57, 6.76], [-8.83, 1.26, 8.47], [-10.1, 0.0, 10.25], [-8.83, 1.26, 12.0], [-7.58, 7.57, 13.76], [-8.85, 1.27, 15.53], [-7.58, 7.55, 17.28], [-10.1, 2.52, 6.76], [-8.83, 3.78, 8.47], [-10.1, 2.52, 10.25], [-8.83, 3.79, 12.0], [-10.09, 2.53, 13.76], [-8.83, 3.81, 15.53], [-10.03, 2.52, 17.33], [-10.1, 5.05, 6.76], [-8.83, 6.31, 8.47], [-10.1, 5.05, 10.25], [-8.83, 6.31, 12.0], [-10.1, 5.05, 13.75], [-8.85, 6.29, 15.52], [-10.14, 5.05, 17.31], [-5.05, 7.57, 6.76], [-6.31, 1.26, 8.47], [-7.57, 0.0, 10.25], [-6.31, 1.26, 12.0], [-7.58, 0.0, 13.75], [-6.31, 1.27, 15.5], [-7.59, 0.0, 17.21], [-7.57, 2.52, 6.76], [-6.31, 3.78, 8.47], [-7.57, 2.52, 10.25], [-6.31, 3.79, 12.0], [-7.58, 2.53, 13.76], [-6.3, 3.8, 15.52], [-7.54, 2.53, 17.24], [-7.57, 5.05, 6.76], [-6.31, 6.31, 8.47], [-7.57, 5.05, 10.25], [-6.31, 6.31, 12.0], [-7.57, 5.05, 13.75], [-6.32, 6.3, 15.49], [-7.57, 5.04, 17.29], [-2.52, 7.57, 6.76], [-3.79, 1.26, 8.47], [-5.05, 0.0, 10.25], [-3.79, 1.26, 12.0], [-5.05, 0.0, 13.75], [-3.78, 1.27, 15.51], [-5.09, 0.06, 17.3], [-5.05, 2.52, 6.76], [-3.79, 3.78, 8.47], [-5.05, 2.52, 10.25], [-3.79, 3.79, 12.0], [-5.04, 2.53, 13.75], [-3.76, 3.77, 15.53], [-5.02, 2.55, 17.24], [-5.05, 5.05, 6.76], [-3.79, 6.31, 8.47], [-5.05, 5.05, 10.25], [-3.79, 6.31, 12.0], [-5.03, 5.05, 13.76], [-3.77, 6.32, 15.52], [-5.04, 5.05, 17.24], [0.0, 7.57, 6.76], [-1.26, 1.26, 8.47], [-2.52, 0.0, 10.25], [-1.26, 1.26, 12.0], [0.0, 7.57, 13.77], [-1.25, 1.27, 15.52], [-0.03, 7.56, 17.24], [-2.52, 2.52, 6.76], [-1.26, 3.78, 8.47], [-2.52, 2.52, 10.25], [-1.26, 3.79, 12.0], [-2.51, 2.52, 13.75], [-1.27, 3.77, 15.54], [-2.47, 2.49, 17.32], [-2.52, 5.05, 6.76], [-1.26, 6.31, 8.47], [-2.52, 5.05, 10.25], [-1.26, 6.31, 12.0], [-2.52, 5.04, 13.77], [-1.29, 6.32, 15.54], [-2.55, 5.07, 17.32], [-10.1, 7.57, 6.76], [-11.36, 1.26, 8.47], [-12.62, 0.0, 10.25], [-11.36, 1.26, 12.0], [2.52, 7.57, 13.77], [-11.33, 1.25, 15.53], [2.52, 7.56, 17.23], [0.0, 2.52, 6.76], [1.26, 3.78, 8.47], [0.0, 2.52, 10.25], [1.26, 3.79, 12.0], [0.01, 2.52, 13.76], [-11.34, 3.79, 15.52], [0.07, 2.5, 17.26], [0.0, 5.05, 6.76], [1.26, 6.31, 8.47], [0.0, 5.05, 10.25], [1.26, 6.31, 12.0], [-0.01, 5.04, 13.77], [1.24, 6.3, 15.53], [-0.04, 5.04, 17.27], [-3.19, 3.0, 36.44], [-0.57, 2.11, 36.43], [-2.52, 0.66, 34.74], [-9.77, 7.28, 33.63], [-1.89, 2.56, 32.55], [-11.67, 1.6, 31.44], [-1.01, 0.15, 29.77], [-4.07, 1.19, 29.68], [-1.87, 2.55, 26.36], [-11.86, 1.67, 26.3], [-1.2, 0.22, 24.62], [-4.04, 1.18, 23.49], [-0.57, 2.13, 22.44], [-3.41, 3.06, 21.32], [-9.89, 7.35, 19.75], [-2.6, 0.71, 19.7], [-10.13, 1.11, 36.44], [-7.51, 0.22, 36.43], [-6.94, 6.34, 34.74], [-4.09, 5.39, 33.63], [-8.83, 0.67, 32.55], [-3.46, 7.28, 31.44], [-5.43, 5.82, 29.77], [-8.48, 6.87, 29.68], [-8.81, 0.66, 26.36], [-3.66, 7.35, 26.3], [-5.62, 5.9, 24.62], [-8.46, 6.84, 23.48], [-7.52, 0.22, 22.44], [-10.36, 1.17, 21.33], [-4.2, 5.43, 19.66], [-7.07, 6.36, 19.61], [-1.93, 6.79, 36.44], [0.69, 5.9, 36.43], [-1.26, 4.45, 34.74], [-11.04, 3.49, 33.63], [-0.63, 6.35, 32.55], [-10.41, 5.39, 31.44], [0.25, 3.93, 29.77], [-2.8, 4.98, 29.68], [-0.61, 6.34, 26.36], [-10.6, 5.45, 26.3], [0.06, 4.01, 24.62], [-2.78, 4.96, 23.48], [0.68, 5.89, 22.44], [-2.17, 6.87, 21.33], [-11.13, 3.54, 19.53], [-1.38, 4.53, 19.64], [-8.87, 4.89, 36.44], [-6.25, 4.0, 36.43], [-8.2, 2.56, 34.74], [-5.36, 1.6, 33.63], [-7.57, 4.45, 32.55], [-4.73, 3.49, 31.44], [-6.69, 2.04, 29.77], [-9.75, 3.08, 29.68], [-7.55, 4.45, 26.36], [-4.92, 3.56, 26.3], [-6.88, 2.12, 24.62], [-9.73, 3.07, 23.48], [-6.26, 4.01, 22.43], [-9.11, 4.95, 21.31], [-5.46, 1.63, 19.63], [-8.31, 2.56, 19.7]], "relaxed_positions_A": [[-7.57, 7.57, 6.76], [-8.83, 1.26, 8.47], [-10.1, 0.0, 10.25], [-8.83, 1.26, 12.0], [-7.58, 7.57, 13.79], [-8.85, 1.27, 15.59], [-7.55, 7.54, 17.36], [-10.1, 2.52, 6.76], [-8.83, 3.78, 8.47], [-10.1, 2.52, 10.25], [-8.83, 3.79, 12.0], [-10.1, 2.53, 13.8], [-8.84, 3.81, 15.6], [-10.07, 2.52, 17.4], [-10.1, 5.05, 6.76], [-8.83, 6.31, 8.47], [-10.1, 5.05, 10.25], [-8.83, 6.31, 12.0], [-10.1, 5.05, 13.79], [-8.85, 6.29, 15.59], [-10.15, 5.05, 17.38], [-5.05, 7.57, 6.76], [-6.31, 1.26, 8.47], [-7.57, 0.0, 10.25], [-6.31, 1.26, 12.0], [-7.57, 0.0, 13.79], [-6.32, 1.27, 15.57], [-7.58, 0.01, 17.28], [-7.57, 2.52, 6.76], [-6.31, 3.78, 8.47], [-7.57, 2.52, 10.25], [-6.31, 3.79, 12.0], [-7.58, 2.53, 13.8], [-6.31, 3.79, 15.61], [-7.57, 2.53, 17.33], [-7.57, 5.05, 6.76], [-6.31, 6.31, 8.47], [-7.57, 5.05, 10.25], [-6.31, 6.31, 12.0], [-7.58, 5.04, 13.79], [-6.31, 6.3, 15.56], [-7.57, 5.05, 17.36], [-2.52, 7.57, 6.76], [-3.79, 1.26, 8.47], [-5.05, 0.0, 10.25], [-3.79, 1.26, 12.0], [-5.05, 0.0, 13.79], [-3.78, 1.27, 15.58], [-5.08, 0.05, 17.37], [-5.05, 2.52, 6.76], [-3.79, 3.78, 8.47], [-5.05, 2.52, 10.25], [-3.79, 3.79, 12.0], [-5.04, 2.53, 13.8], [-3.77, 3.77, 15.61], [-5.04, 2.54, 17.34], [-5.05, 5.05, 6.76], [-3.79, 6.31, 8.47], [-5.05, 5.05, 10.25], [-3.79, 6.31, 12.0], [-5.04, 5.04, 13.8], [-3.76, 6.31, 15.59], [-5.05, 5.05, 17.32], [0.0, 7.57, 6.76], [-1.26, 1.26, 8.47], [-2.52, 0.0, 10.25], [-1.26, 1.26, 12.0], [-0.0, 7.57, 13.81], [-1.24, 1.26, 15.59], [-0.02, 7.58, 17.34], [-2.52, 2.52, 6.76], [-1.26, 3.78, 8.47], [-2.52, 2.52, 10.25], [-1.26, 3.79, 12.0], [-2.52, 2.52, 13.79], [-1.27, 3.78, 15.6], [-2.48, 2.49, 17.37], [-2.52, 5.05, 6.76], [-1.26, 6.31, 8.47], [-2.52, 5.05, 10.25], [-1.26, 6.31, 12.0], [-2.52, 5.04, 13.8], [-1.29, 6.32, 15.62], [-2.55, 5.05, 17.42], [-10.1, 7.57, 6.76], [-11.36, 1.26, 8.47], [-12.62, 0.0, 10.25], [-11.36, 1.26, 12.0], [2.52, 7.57, 13.81], [-11.33, 1.25, 15.61], [2.53, 7.56, 17.33], [0.0, 2.52, 6.76], [1.26, 3.78, 8.47], [0.0, 2.52, 10.25], [1.26, 3.79, 12.0], [0.01, 2.52, 13.8], [-11.36, 3.79, 15.58], [0.04, 2.51, 17.32], [0.0, 5.05, 6.76], [1.26, 6.31, 8.47], [0.0, 5.05, 10.25], [1.26, 6.31, 12.0], [-0.01, 5.05, 13.8], [1.24, 6.3, 15.61], [-0.04, 5.05, 17.36], [-3.19, 3.0, 36.6], [-0.57, 2.11, 36.58], [-2.52, 0.67, 34.89], [-9.77, 7.28, 33.78], [-1.89, 2.56, 32.7], [-11.67, 1.6, 31.6], [-1.01, 0.15, 29.92], [-4.07, 1.19, 29.84], [-1.87, 2.55, 26.51], [-11.86, 1.67, 26.45], [-1.2, 0.22, 24.77], [-4.04, 1.18, 23.64], [-0.56, 2.14, 22.59], [-3.4, 3.05, 21.48], [-9.9, 7.36, 19.88], [-2.59, 0.69, 19.83], [-10.13, 1.11, 36.6], [-7.51, 0.22, 36.58], [-6.94, 6.34, 34.89], [-4.09, 5.39, 33.78], [-8.83, 0.67, 32.7], [-3.46, 7.28, 31.6], [-5.43, 5.83, 29.92], [-8.48, 6.87, 29.84], [-8.81, 0.66, 26.51], [-3.65, 7.35, 26.45], [-5.62, 5.9, 24.77], [-8.45, 6.84, 23.64], [-7.52, 0.22, 22.59], [-10.35, 1.16, 21.49], [-4.2, 5.42, 19.78], [-7.08, 6.37, 19.73], [-1.93, 6.79, 36.6], [0.69, 5.9, 36.58], [-1.26, 4.45, 34.89], [-11.03, 3.5, 33.78], [-0.63, 6.35, 32.7], [-10.4, 5.39, 31.6], [0.25, 3.93, 29.92], [-2.8, 4.98, 29.84], [-0.6, 6.34, 26.51], [-10.59, 5.46, 26.45], [0.06, 4.01, 24.77], [-2.78, 4.96, 23.63], [0.68, 5.89, 22.58], [-2.16, 6.87, 21.49], [-11.09, 3.52, 19.66], [-1.39, 4.54, 19.76], [-8.87, 4.89, 36.6], [-6.25, 4.01, 36.58], [-8.2, 2.56, 34.89], [-5.35, 1.6, 33.78], [-7.57, 4.45, 32.7], [-4.73, 3.49, 31.6], [-6.69, 2.04, 29.92], [-9.74, 3.09, 29.84], [-7.55, 4.45, 26.51], [-4.92, 3.56, 26.45], [-6.88, 2.12, 24.77], [-9.72, 3.07, 23.63], [-6.25, 4.01, 22.58], [-9.1, 4.96, 21.47], [-5.44, 1.64, 19.78], [-8.3, 2.56, 19.83]], "largest_force_eV_per_A": 0.027}, "run_times": ["structure search with the learned potential PET-MAD and D3 (169 atoms): 207 s on 16 vCPUs (AMD EPYC).", "r²SCAN+rVV10 relaxation of a slab in our DFT code, 3 runs (64 to 169 atoms): 140 to 636 s each on 16 vCPUs (AMD EPYC, Intel Xeon).", "r²SCAN+rVV10 single point of a slab in our DFT code (169 atoms): 329 s on 60 vCPUs (AMD EPYC).", "r²SCAN+rVV10 single point of a slab in our DFT code, 2 runs (64 to 105 atoms): 65 to 189 s each on 16 vCPUs (AMD EPYC)."]}